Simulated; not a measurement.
{"formula": "Ca3P2", "space_group": "C2/m", "property": "Seebeck coefficient against doping and temperature", "of": {"carriers": "holes"}, "method": {"name": "Boltzmann equation at a constant relaxation time, on r²SCAN's bands with spin–orbit coupling and without rVV10", "program": "The DFT code and BoltzTraP2 26.3.1", "known_error": "In our only tests with gaps over 1 eV in r²SCAN, on three oxides and TiCoSb, whose gaps reach 2.2 eV, it fell short of all 14 measured coefficients, typically by a third. Our checks add no k-points between the lines that a note describes, so a value can occasionally be off by several times what they show, above all where many bands cross near an edge, as in a supercell."}, "notes": ["Each mass is that of one parabolic band with as many holes and the same conductivity or Seebeck coefficient.", "The values without an axis are for grains of all orientations side by side. In so low a symmetry the axes are the conductivity's principal ones, which are found anew at each doping and temperature.", "While one sign of carrier conducts, the coefficient depends on how the relaxation time changes with energy, and not on its length. The second set of values has scattering in proportion to the density of states, which in doped crystals missed measurements by more, nearly always falling short, and sometimes had the wrong sign.", "Doping only moves the Fermi level in the static crystal's bands, which is crude at 10²¹ per cm³. Phonon drag and polarons are left out, and whether the crystal can be so doped or so heated isn't calculated.", "The remaining notes are on the crystal's structure and ground state.", "The gap in r²SCAN+rVV10 is typically 20 to 30% too narrow, by our tests."], "caution": "Some of these results are doubtful; see the notes after them.", "values": {"net_doping_per_cm3": [1e+18, 1e+19, 1e+20, 1e+21], "seebeck_coefficient_microvolt_per_K": {"300 K": [618, 420, 225, 62], "600 K": [704, 506, 310, 129], "900 K": [766, 568, 371, 184]}, "seebeck_coefficient_with_scattering_by_density_of_states_microvolt_per_K": {"300 K": [580, 382, 184, 7], "600 K": [652, 454, 256, 64], "900 K": [706, 508, 310, 116]}, "seebeck_coefficient_by_axis_microvolt_per_K": {"best conducting": {"300 K": [610, 412, 216, 49], "600 K": [688, 489, 292, 105], "900 K": [739, 541, 343, 151]}, "second": {"300 K": [671, 472, 276, 108], "600 K": [764, 566, 368, 183], "900 K": [828, 629, 432, 242]}, "third": {"300 K": [642, 443, 245, 76], "600 K": [741, 543, 347, 174], "900 K": [816, 618, 421, 237]}}, "conductivity_over_relaxation_time_1e18_per_ohm_m_s": {"300 K": [0.018, 0.18, 1.7, 11], "600 K": [0.011, 0.11, 1.1, 7.8], "900 K": [0.0069, 0.069, 0.68, 5.6]}, "conductivity_over_relaxation_time_by_axis_1e18_per_ohm_m_s": {"best conducting": {"300 K": [0.046, 0.45, 4.3, 25], "600 K": [0.025, 0.25, 2.4, 16], "900 K": [0.014, 0.14, 1.4, 11]}, "second": {"300 K": [0.0056, 0.056, 0.58, 6.0], "600 K": [0.0052, 0.052, 0.52, 4.9], "900 K": [0.0044, 0.044, 0.44, 4.1]}, "third": {"300 K": [0.0039, 0.039, 0.39, 2.9], "600 K": [0.0029, 0.029, 0.28, 2.4], "900 K": [0.0023, 0.022, 0.22, 2.0]}}, "undoped_seebeck_coefficient_microvolt_per_K": {"900 K": -431}, "undoped_seebeck_coefficient_with_scattering_by_density_of_states_microvolt_per_K": {"900 K": -379}, "undoped_seebeck_coefficient_by_axis_microvolt_per_K": {"best conducting": {"900 K": -874}, "second": {"900 K": 131}, "third": {"900 K": -547}}, "undoped_conductivity_over_relaxation_time_1e18_per_ohm_m_s": {"900 K": 4.5e-05}, "undoped_conductivity_over_relaxation_time_by_axis_1e18_per_ohm_m_s": {"best conducting": {"900 K": 6e-05}, "second": {"900 K": 5.2e-05}, "third": {"900 K": 2.4e-05}}, "undoped_carriers_of_each_sign_per_cm3": {"900 K": 2200000000000000.0}, "fermi_level_below_the_valence_band_top_eV": {"300 K": [-0.13, -0.07, -0.01, 0.09], "600 K": [-0.33, -0.21, -0.09, 0.05], "900 K": [-0.55, -0.37, -0.19, 0.0]}, "conductivity_mass_in_electron_masses": {"300 K": [1.5, 1.5, 1.6, 2.5], "600 K": [2.6, 2.6, 2.7, 3.6], "900 K": [4.1, 4.1, 4.2, 5.0]}, "seebeck_mass_in_electron_masses": {"300 K": [2.6, 2.6, 2.6, 2.1], "600 K": [2.6, 2.6, 2.6, 2.5], "900 K": [2.8, 2.8, 2.8, 2.8]}, "highest_power_factor_over_relaxation_time_1e10_W_per_m_K2_s": {"300 K": 9.6, "600 K": 15, "900 K": 19}, "doping_at_that_power_factor_per_cm3": {"300 K": 2e+20, "600 K": 5e+20, "900 K": 1e+21}, "seebeck_coefficient_at_that_power_factor_microvolt_per_K": {"300 K": 173, "600 K": 184, "900 K": 184}, "gap_of_these_bands_eV": 2.04}, "structure": {"cell": {"a": 16.991, "b": 4.459, "c": 10.763, "beta": 98.31}, "sites": [["Ca", "2a", 0, 0, 0], ["Ca", "4i", 0.0278, 0, 0.6596], ["Ca", "4i", 0.2945, 0, 0.3728], ["Ca", "4i", 0.3265, 0, 0.0271], ["Ca", "4i", 0.3705, 0, 0.712], ["P", "4i", 0.1395, 0, 0.4831], ["P", "4i", 0.182, 0, 0.1369], ["P", "4i", 0.4666, 0, 0.186]], "relaxed_in": "r²SCAN+rVV10", "starting_structure": "a calculated one from the Open Quantum Materials Database"}, "ground_state": {"method": "r²SCAN+rVV10", "program": "dft", "energy_above_hull_meV_per_atom": 0, "magnetic_order": "none"}, "notes_on_the_results": {"notes": ["The bands have a gap of 2.04 eV, against a gap of 2.04 eV without spin–orbit coupling.", "Within 0.3 eV of their top, the valence bands have maxima at Γ (one valley), at a point near k = (0.19, 0.21, −0.28) (2 valleys, 0.16 eV lower), at a point near k = (0.5, 0, −0.11) (2 valleys, 0.26 eV lower) and at a point near k = (0, 0.07, 0.5) (2 valleys, 0.27 eV lower). Here k is in the reciprocal axes of the conventional cell. Valleys with a barrier of under 15 meV between them count as one. Where two bands cross, the interpolation can make the crossing look like a valley.", "The sums count the calculated bands' states within 1.2 eV of the band edges, with BoltzTraP2's limit on the Fermi function's argument (fd._FD_XMAX) set to 60. For the second set, our script finds the mean squared velocity at each energy in bins of 0.005 meV, on up to eight randomly shifted k-meshes.", "BoltzTraP2 interpolated the bands from 1,215 k-points that symmetry leaves distinct, and misses further points near the edges by about 1 meV. The crystal's lattice planes lie up to 10.7 Å apart, so each k-point near a band edge was put on a line of 16 across the zone, at right angles to those planes. As a check, the sums were repeated with lines of half as many, and with a Fourier series that is smoother from one line to the next, each time with other random shifts. That changes the given tables of Seebeck coefficients and conductivities by 4% or less, with a coefficient's size taken as at least 86 μV/K and at most 500.", "The undoped values hang on the gap, and the coefficient above all on the assumption that electrons and holes have the same relaxation time. At 900 K they hold only for a perfect crystal, since a real one's defects can outnumber so few carriers. At 300 and 600 K so few carriers cross the gap that they aren't given.", "The highest power factor is sought among the dopings of 10¹⁷ to 10²¹ per cm³ that give the coefficient the carriers' own sign, and leave the Fermi level within 0.5 eV of the gap. At 900 K it is still rising at one of those limits."]}, "run_times": {"this_property": ["r²SCAN single point (15 atoms, 30 k-points): 10 s on 4 vCPUs (AMD EPYC).", "r²SCAN single point (15 atoms, 108 k-points): 9 s on 16 vCPUs (AMD EPYC).", "r²SCAN single point with band energies, 2 runs (15 atoms, 30 k-points): 9 s (bands at 44 k-points) and 12 s (bands at 63 k-points) on 16 vCPUs (AMD EPYC).", "r²SCAN single point with band energies (15 atoms, 30 k-points, bands at 10 k-points): 14 s on 4 vCPUs (AMD EPYC).", "r²SCAN+SOC single point with band energies, 3 runs (15 atoms, 30 k-points): from 30 s (bands at 35 k-points) to 93 s (bands at 188 k-points) on 16 vCPUs (AMD EPYC), summing to 2.7 min.", "r²SCAN+SOC single point with band energies, 4 runs (15 atoms, 30 k-points): from 81 s to 7.6 min (both of those: bands at 243 k-points) on 16 vCPUs (Intel Xeon), summing to 15 min.", "BoltzTraP2, band interpolation and Boltzmann transport, 3 runs (15 atoms, 21 bands): from 18 s (616 irreducible k-points) to 31 s (1,215 irreducible k-points) on 4 vCPUs (AMD EPYC), summing to 77 s.", "BoltzTraP2, band interpolation and search for valleys (15 atoms, 21 bands, 250 irreducible k-points): 3 s on 4 vCPUs (Intel Xeon).", "Together these used 4.9 vCPU-hours."]}}